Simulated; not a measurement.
{"formula": "YbCuGe", "space_group": "P6_3/mmc", "property": "optical response and colour of a metal", "method": {"name": "r²SCAN", "program": "dft", "known_error": "In our tests on 21 metals, its reflectance near 633 nm missed the measured one by 4 percentage points in the median, but by 19 to 28 in copper, TiN and AuAl₂, and in an earlier test by 38 in VN."}, "notes": ["The spectrum is that of independent particles, without local fields or spin–orbit coupling. The free electrons' damping isn't calculated, but taken as 0.1 eV. The transitions between bands are smeared by 0.1 eV, and their lifetimes, which would smooth peaks and dips, are left out.", "A reflectance is a flat surface's at normal incidence, and the colour is that of its mirror reflection in daylight. They and ε are means over polarisations. The film is free-standing and has that mean ε, and the sunlight is AM1.5G. The sphere is far smaller than the wavelength, and a value for a range is a mean over photon energy.", "r²SCAN puts the filled d bands of Cu too high, so any transitions from them begin too low, in a true metal by some tenths of an eV. These are the figures of the magnetic order that is given, and can change much with that order. The plasma energy and colour can be far off if the moments are false. Correlation, which makes the electrons of a narrow f band heavier, is left out, so the real plasma energies are probably lower. r²SCAN misplaces the f levels of Yb, so the transitions from or to them are unreliable.", "The lowest plasmon is taken as the first energy at which ε₁ rises through zero with an ε₂ under 2, or under 5 if that zero is sharp. The strongest peak of energy loss can lie far higher. Over 8 eV ε₁ often grazes zero, so the plasmon can be many eV wide, and another zero could have counted. Its energy hasn't been tested against measurement.", "The remaining notes are on the crystal's structure and ground state.", "A real form can lie above another if it is made at high pressure or temperature. DFT can also misrank two forms, as r²SCAN puts rutile above anatase, and hcp Co above bcc.", "r²SCAN binds trivalent Yb too weakly, by about 0.6 eV for each Yb atom beyond its usual error, and divalent YbCl₂ by 0.4, in our tests against measurement. It also puts Yb's filled 4f levels too high, which narrows the gap of a compound of divalent Yb or closes it."], "caution": "The crystal's structure or ground state is in some doubt; see the notes after the results.", "values": {"unscreened_plasma_energy_of_free_electrons_eV": 3.15, "least_unscreened_plasma_energy_over_polarisations_eV": 2.13, "polarisation_of_plasmon_and_onset": "across c", "lowest_plasmon_eV": 15.38, "interband_onset_eV": null, "reflectance_percent": {"450 nm": 55, "550 nm": 62, "633 nm": 66, "650 nm": 66}, "permittivity_at_633_nm": {"ε1": -11, "ε2": 17}, "interband_ε2": {"0.5 eV": 45, "0.75 eV": 27, "1 eV": 19, "1.25 eV": 40, "1.5 eV": 33, "2 eV": 15, "3 eV": 3.6, "5 eV": 8.8}, "plasmonic_quality_−ε1/ε2_at_633_nm": 0.63, "colour_CIELAB": {"L*": 83, "a*": -1, "b*": 9, "C*": 9}, "sunlight_absorbed_by_an_opaque_piece_percent": 40, "daylight_through_a_10_nm_film_percent": 33, "width_of_hyperbolic_range_eV": 0.0, "absorption_of_a_small_sphere_in_water_um2_per_um3": {"400 to 700 nm": 33, "700 to 1350 nm": 4.4}, "mean_interband_ε2_from_800_to_2500_nm": 32}, "structure": {"cell": {"a": 4.167, "c": 7.626}, "sites": [["Yb", "2a", 0, 0, 0], ["Cu", "2c", "1/3", "2/3", 0.25], ["Ge", "2d", "1/3", "2/3", 0.75]], "relaxed_in": "r²SCAN", "starting_structure": "a measured one from the Crystallography Open Database"}, "ground_state": {"method": "r²SCAN", "program": "dft", "energy_above_hull_meV_per_atom": 16, "magnetic_order": "antiferromagnetic", "kind_of_order_is_decided_in_this_method": false}, "notes_on_the_results": {"notes": ["The free electrons' plasma energy is 3.15 eV (3.5 across c and 2.1 along c). The plasmon is given for light polarised across c, where the crystal conducts best. That polarisation's ε₁ first rises through zero at 0.96 eV, but with an ε₂ of 20 that is too damped to count as a plasmon. The lowest zero that is sharp, or has little loss, is the plasmon at 15.38 eV. By axis, the lowest plasmons are: none under 8 eV (a zero at 0.96 eV is too damped) across c and 3.00 eV (a zero at 0.48 eV is too damped) along c.", "Up to 8 eV, the mean ε₂ of the transitions between bands has local peaks of 40 at 1.3 eV and 9.8 at 4.7 eV. For light polarised across c, the ε₂ of the transitions between bands is already over 1 at 0.3 eV, the lowest energy that is looked at, so no onset is given. A clear window, in which it stays under 1 just above the plasmon, is looked for only where the plasmon lies under 5 eV.", "At 633 nm, depending on the polarisation, it reflects 65% across c and 68% along c, a contrast of 3 points.", "Between 0.5 and 5 eV, a small sphere of it in water absorbs with its most prominent peak at 2.88 eV, where its cross-section for each volume is 72 μm² per μm³ and ε is −3.0 + 3.9i for the polarisation that absorbs most. The sphere's plasmon needs ε₁ near −3.5 and a small ε₂.", "From 4.70 eV to 5.97 eV, ε₁ is negative for one polarisation and positive for another, and that is the widest of several such stretches. But to count as hyperbolic it has to be larger in size than ε₂ in both, and no such range is 0.05 eV wide. Within that stretch it comes nearest at 5.65 eV, where ε is −2.4 + 7.8i across c and 1.8 + 5.8i along c.", "The remaining notes are on the crystal's structure and ground state.", "Its volume ends 6% larger than in the measured structure from which it began, which is beyond the usual error.", "The crystal's relaxation began in space group P6_3mc with 6 atoms in the primitive cell, and ended within 0.03 Å of the higher symmetry of space group P6_3/mmc.", "The crystal lies 16 meV per atom above another structure of this formula, one from Alexandria in space group Pnma.", "The magnetic order is undecided, since the lowest states are too close to rank with confidence. DFT often gives a metal weak moments that the real one lacks, so this one's may not be real.", "Spin–orbit coupling takes the ground state's density of states at the Fermi level from 1.58 to 2.43 per eV per atom. So large a change may come from a sharp peak, and is then unreliable.", "Spin–orbit coupling takes the ground state's largest spin moment from 0.37 to 0.23 μB."]}, "run_times": {"this_property": ["r²SCAN single point with independent-particle optics (12 atoms, 504 k-points, 87 empty bands, k·p interpolation between the k-points, spin-polarised): 50 min on 16 vCPUs (AMD EPYC)."]}}